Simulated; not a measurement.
{"formula": "KAgBr6", "space_group": "P-1", "property": "band gap", "method": {"name": "HSE06, without phonons or spin–orbit coupling, but for the values that name the coupling", "program": "dft", "known_error": "In our tests on 80 compounds of Cu or Ag, HSE06 missed the measured gap by 0.35 eV on average, and was usually too narrow."}, "notes": ["HSE06's band edges were sought on its k-mesh, at points where the ground state's bands lie at or near their edges, and where its own levels pointed to a narrower gap. So a place that symmetry doesn't fix is usually taken from those bands, and is only rough.", "Coordinates of k are in the reciprocal axes of the conventional cell."], "caution": "The crystal's structure or ground state is in some doubt; see the notes after the results.", "values": {"band_gap_eV": 2.03, "gap_type": "indirect, but nearly direct", "valence_top_at": "zone-boundary point k = (0.5, −0.5, 0.5)", "conduction_bottom_at": "near k = (0.16, −0.21, 0.1)", "least_direct_gap_eV": 2.05, "least_direct_gap_at": "zone-boundary point k = (0.5, −0.5, 0.5)", "band_gap_with_spin_orbit_eV": 2.0}, "structure": {"cell": {"a": 5.227, "b": 7.898, "c": 8.189, "alpha": 117.15, "beta": 99.54, "gamma": 108.15}, "sites": [["K", "1a", 0, 0, 0], ["Ag", "1h", 0.5, 0.5, 0.5], ["Br", "2i", 0.1007, 0.5685, 0.9091], ["Br", "2i", 0.1982, 0.0747, 0.4612], ["Br", "2i", 0.3428, 0.7698, 0.7025]], "relaxed_in": "r²SCAN+rVV10", "starting_structure": "a calculated one from the Alexandria database"}, "ground_state": {"method": "r²SCAN+rVV10", "program": "dft", "energy_above_hull_meV_per_atom": 82, "band_gap_eV": 1.18, "magnetic_order": "none"}, "notes_on_the_results": {"notes": ["The gap with spin–orbit coupling is HSE06's, less the 0.03 eV that the coupling takes from the gap in r²SCAN on this structure.", "The remaining notes are on the crystal's structure and ground state.", "The crystal's relaxation moved far from the starting structure."]}, "run_times": {"this_property": ["HSE06 single point with band energies (8 atoms, 60 k-points, bands at 9 k-points): 29 s on 16 vCPUs (Intel Xeon).", "r²SCAN single point (8 atoms, 45 k-points): 9 s on 4 vCPUs (Intel Xeon).", "r²SCAN single point (8 atoms, 175 k-points): 19 s on 16 vCPUs (Intel Xeon).", "r²SCAN single point with band energies (8 atoms, 45 k-points, bands at 155 k-points): 8 s on 16 vCPUs (Intel Xeon).", "r²SCAN single point with band energies, 2 runs (8 atoms, 45 k-points): 9 s (bands at 15 k-points) and 17 s (bands at 38 k-points) on 4 vCPUs (Intel Xeon).", "r²SCAN+SOC single point with band energies (8 atoms, 45 k-points, with a search for the band edges over many further k-points): 16 s on 16 vCPUs (Intel Xeon).", "Together these used 22 vCPU-minutes.", "Of these, the runs added for a study of the band edges with spin–orbit coupling (methods run: r²SCAN, r²SCAN+SOC) used 14 vCPU-minutes.", "A calculation may also rest on runs that weren't added for it."]}}